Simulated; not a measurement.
{"formula": "MgHgTe2", "space_group": "R3m", "property": "spontaneous polarisation and its reversal", "method": {"name": "r²SCAN+rVV10, by the Berry phase along a path from a relaxed non-polar structure, at 0 K", "program": "The DFT code, with our own scripts for that structure, the path, the branch and the barrier", "known_error": "The error of these figures isn't known, since our tests against measurement counted no such run."}, "notes": ["Of two far references that were found, DFT was given only the one that a learned potential, PET-OMat, chose after relaxing each itself. No value here is the potential's.", "References were sought only in the crystal's primitive cell. An antipolar order that needs a larger cell wasn't tried, and could lie far lower, even below the crystal.", "The search can miss a real ferroelectric, as in our tests it did NaNO₂, which reverses by turning its groups.", "Spin–orbit coupling, which the path leaves out, may narrow the gap along it, and if it closes the gap the polarisation doesn't hold.", "The remaining notes are on the crystal's structure and ground state.", "The ground state's two gaps alone don't show whether spin–orbit coupling has inverted the bands.", "Without spin–orbit coupling, a narrow gap in r²SCAN+rVV10 of a compound of Sb, Te, Hg or Tl can be too wide as well as too narrow.", "With spin–orbit coupling a gap in r²SCAN+rVV10 is usually too narrow, unless the bands are inverted, so it needn't be nearer the real one than the gap without."], "caution": "Some of these results are doubtful; see the notes after them.", "values": {"spontaneous_polarisation_μC_per_cm2": null, "switching_barrier_upper_bound_meV_per_atom": null, "polar_well_depth_upper_bound_meV_per_atom": null, "ideal_switching_field_upper_bound_MV_per_cm": null}, "structure": {"cell": {"a": 4.598, "c": 22.305}, "sites": [["Mg", "3a", 0, 0, 0], ["Hg", "3a", 0, 0, 0.4982], ["Te", "3a", 0, 0, 0.371], ["Te", "3a", 0, 0, 0.8747]], "relaxed_in": "r²SCAN+rVV10", "starting_structure": "a calculated one from the Alexandria database"}, "ground_state": {"method": "r²SCAN+rVV10", "program": "dft", "energy_above_hull_meV_per_atom": 11, "magnetic_order": "none"}, "notes_on_the_results": {"notes": ["This run failed a check, so its figures are only in these notes, as calculated, and aren't given as values. The route that was found is so long and so high that it says little of the crystal's own polarisation.", "The polarisation came out as 45.0 μC/cm², along +c. The polarisation is the change from the reference, a non-polar structure halfway to the reversed crystal, on the one branch that the Berry phase follows over 10 points of a path from there to the crystal, which are interpolated and not relaxed. It is the charge that this route carries, and one that moves other atoms, or turns whole molecules, can give another size or the opposite sign.", "Relaxed with its symmetry held, the reference has space group C2/m, and came out 87.2 meV per atom above the crystal.", "With its own axes and origin, it has a = 7.987 Å, b = 4.231 Å, c = 7.167 Å and beta = 96.85°, with Mg at 2a (0, 0, 0), Hg at 2d (0, 0.5, 0.5) and Te at 4i (0.314, 0, 0.7846).", "From the reference to the crystal, the crystal's sites move along the polarisation by Mg +0.98, Hg +0.94, Te1 +0.22 and Te2 −0.22 Å, measured from the mean of the Te atoms. The largest shift in any direction is 1.65 Å, of Mg.", "Barrier to reversal: at most 182 meV per atom, at 46% of the way from the crystal to the reference. The points between the two are interpolated and not relaxed, so the hump may be far smaller or absent on a better path, and another route could be easier. Without the hump, the barrier would be the reference's own height.", "Ideal switching field: at most 72.7 MV/cm, from the path's steepest slope of the energy against the polarisation, with the whole crystal turning over at once. Real crystals switch at far lower fields, by moving the walls between domains, if they don't break down first.", "The path has a gap at every point that was calculated, and the reference's is 0.36 eV.", "The search found only far references, which take a large shear, or a shift of over 1.2 Å for some atom or 0.56 Å as a root mean square. A real crystal may well not switch by so long a route."]}, "run_times": {"this_property": ["The learned potential PET-OMat, screening of polarisation-switching paths (4 atoms, 2 paths): 10 s on 4 vCPUs (Intel Xeon).", "r²SCAN+rVV10 relaxation (4 atoms, 192 k-points, 12 steps): 8 s on 16 vCPUs (AMD EPYC).", "r²SCAN+rVV10 relaxation (4 atoms, 160 k-points, 6 steps): 23 s on 4 vCPUs (Intel Xeon).", "r²SCAN+rVV10 single point (4 atoms, 360 k-points): 15 s on 4 vCPUs (Intel Xeon).", "r²SCAN+rVV10 single point with band energies (4 atoms, 180 k-points, bands at 284 k-points): 10 s on 16 vCPUs (Intel Xeon).", "r²SCAN+rVV10 single point with band energies, 3 runs (4 atoms, 180 k-points): from 13 s to 15 s (both of those: bands at 10 k-points) on 4 vCPUs (Intel Xeon), summing to 42 s.", "r²SCAN+rVV10 single point with Berry-phase polarisation, 10 runs (4 atoms, 9×9×9 k-mesh): 19 to 55 s each on 4 vCPUs (Intel Xeon), summing to 7.3 min.", "Together these used 40 vCPU-minutes."]}}